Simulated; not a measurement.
{"film": "Co", "face": "Co(0001)", "precursor": "Co(acac)3", "co_reactants": ["O2", "NH3"], "abbreviations": {"Hacac": "acetylacetone (enol), C5H8O2", "acac": "acetylacetonate, C5H7O2"}, "about": "A calculated cycle of thermal atomic layer deposition (ALD), in growth on one face of the film itself, so it says nothing of nucleation on another material. Its values are calculated, and use a measurement only where they say so. The precursor and the process may never have been tried, and volatility wasn't calculated. * marks an adsorbed species, (g) a gas and (s) a solid. Formulas show which atoms are joined, and no multiple bonds.", "caveat": "In rev-vdW-DF2's tests of this slab with Cl, CO and an adatom, a finer k-mesh than the energies' moved an energy of adsorption by up to 0.02 eV (1.2%), a wider cell (where the site was the same) by 0.01 eV (0.7%), and more held layers by 0.02 eV (0.9%), where the percentages are of those energies' mean size. r²SCAN+rVV10 makes the clean slab a stronger magnet than rev-vdW-DF2 does (1.80 μB an atom against 1.67), and can stand apart on it: counted from CH₄ and H₂, it puts a C atom 0.67 eV higher, against at most 0.13 on the pure metals without spin.", "series": ["Thermal ALD on Co(0001) with O2 and then NH3, in which the metal's precursor changes", "Thermal ALD on Co(0001) from Co(acac)3, in which the co-reactant changes", "Thermal ALD from Co(acac)3 and O2 and then NH3, in which the film or its face changes"], "conditions": "Co(acac)3 at 10 Pa for 2 s, then O2 at 100 Pa for 10 s, then NH3 at 100 Pa for 10 s, each followed by 5 s in vacuum.", "method": {"slab": "The slab was cut from the crystal at rev-vdW-DF2's lattice (a = 2.478, c = 4.003 Å), and is 6.0 Å thick, with its lowest 50% of atoms held. It's a magnet in rev-vdW-DF2, with up to 1.7 μB on an atom, and the learned potentials that proposed its structures take no spin.", "dft": "Plane-wave PAW DFT in our DFT code. Each adsorbed fragment and each step was calculated alone on a slab about 11 to 14 Å wide. Learned potentials proposed poses and paths, and rev-vdW-DF2 gave the structures and the adsorbates' harmonic vibrations. r²SCAN+rVV10, optB88-vdW and RPBE are single points on those. optB88-vdW is close kin to rev-vdW-DF2, so their agreement shows little. RPBE has no dispersion, and can leave a molecule unbound on those structures, which acts as a false barrier to its landing, so its kinetics means little for bulky precursors.", "network": "The steps were listed by rule: the loss of each ligand, the scissions of small fragments, chosen transfers of H and of ligands, and the ways to volatile products. A step outside that list may be faster. A metal complex or silane that any of our cycles doses is taken only in the pose in which it lands, even where a step makes it on the face. Some have a form that is lower by 0.2 to about 2 eV, so such a step can be far too slow. A larger ligand breaks down only by the one or two routes that a rough search with the learned potential PET-MAD found easiest, and takes H in one order. That choice matters: for one Ru precursor, adding other cycles' carbon fragments cut the growth 7 to 600 times, and the precursor's own deposition thousands of times.", "rates": "Harmonic transition-state theory, on the adsorbates' own modes less a saddle's lowest, with those under 50 cm⁻¹ raised to that, and ideal gases with their full entropy. There's no tunnelling, and equivalent paths count once. Diffusion and a molecule's landing in its adsorbed state are assumed to have no barrier. An atom joins or leaves a solid, with no barrier, as a bare adatom. On a flat face a lone one usually lies well above the solid, so the last ligand may leave more easily at a real step or island. A metal atom can also do so with one of the face's O, as at a kink, and in a further run with one halogen. Either can give etching, which may or may not be real. Where DFT's layers of a compound film's own elements, or of Al or Zn, gather into islands, atoms also pass straight between those and the solids, which can speed etching as well as growth, though a step's values are a lone adatom's. Other atoms first have to leave theirs.", "simulation": "Our own mean-field rate equations, with 15 sites a nm² and nothing fitted to measurements, ran from the clean face for up to 100 cycles. Residues can go on building up for thousands, so even a growth that isn't marked as still changing may later fall, or stop. By-products never return, one with a metal, Si or B but no C or H leaves no faster than its vapour pressure in that functional allows (where it isn't also a reactant, and the calculated solids and 100 Pa of O2 can make it up; RPBE's is often many powers of ten above the others', and can give false etching), and the face keeps its structure. In a cycle, residues stay on top and block the face, and a solid that their chemical potentials favour is only noted. The precursor was also run by itself, on the steps that all its cycles on this face share, and once more with its metal's carbides, nitrides, oxides and phosphides free to grow and one atomic layer of the film within reach. Any carbon of its own can also become graphite, with no barrier, in a third such run, and in no other. In those three its own O, and its N except on a nitride, are crowded as its other fragments are. No other solid has a surface of its own, so the model can miss the growth of an oxide that ends a real window. The cycles ended sooner only where they repeated exactly, or were very slow to integrate. Any others are marked as still changing if their deposit varied by over 5% plus 0.005 atoms a nm² in the last 30, unless they swing. A swing's mean can depend on the time steps. Bare foreign adatoms that are under 1e-20 a site name no solid, unless the face also holds islands of them, or bare carbon chains.", "crowding": "A fragment's binding weakens as in DFT's layers of it, or of one with the same two or more atoms other than H, and steeply beyond the densest, which a small cell can make too sharp for a large ligand. Any other, and NH3, is raised by the layer's spreading pressure times its van der Waals footprint, and if it's volatile by at most its binding. Any attraction in DFT's layers is left out, unless single atoms gather into islands. A gas with a calculated vapour pressure counts as volatile above 1e-4 Pa, a sharp switch that can itself start or stop the growth. Only this cycle's own layers lend their curves, so another cycle on this face may crowd the same fragment differently. A molecule that may lie on top of the layer takes almost no room, so one that evaporates slowly can pile up past a layer. A metal complex's saddle is raised as its reactants are, and any other by the mean of its two sides. There are no hydrogen bonds between unlike species, so NH3 and H2O are hindered too much. In 5678 of our rev-vdW-DF2 calculations of a fragment or a saddle in a layer of another, made after this rule was chosen, the mean rise was 0.52 eV, and 0.80 eV by this rule, whose mean error was 0.50 eV (77% of the rises' mean size). 40% of those layers were of O, CO, Cl or F, and 75% on pure metals. A full layer can jam, since a step's products need their whole size in it, which can give a false lack of growth. Growth can be very sensitive to those sizes: making one residue 7% smaller cut one cycle's a hundredfold, and giving fragments that differ only in H their own sizes, in place of one, moved some onsets by over 200 K, in several functionals alike. The model also assumes that H crowds only H, that bare metal atoms crowd only each other, that a co-reactant's own O, N, halogen, Si, B, Al or Zn species crowd only each other (but for O beside a halide or oxide precursor), and that all the rest crowd each other. In DFT's layers those groups do crowd each other. The assumption stands in for a real layer's defects and for reactions on top of it, so the groups' amounts can add up to more than a real face holds. One further run has a single group. Where a layer was calculated in two cells, and its lone fragment binds more strongly in the wider one than in the narrower, that gain is left out, as is any smaller repulsion."}, "checks_against_measurements": ["This model missed our pass mark against published processes (70% of each outcome right, and temperatures within 50 K, better than guessing their median and 75% in order). So did an earlier version, whose cases guided its changes. It ran at its own doses, on flat faces, and is fitted to no case, but wasn't built blind to any. Growth counted, self-limited or not, at any temperature that the paper tried, unless one foreign solid stayed favoured. The figures are rev-vdW-DF2's. Its new cases are too few for a pass. Of 6 processes that grew the metal, it grew it in 3, but all of those are just old cases with one more dose. In 6 that grew an oxide or a nitride, it grew no metal, but nothing else either. For 7 precursors, its temperatures of decomposition were a mean 219 K from the published ones (42% of the absolute temperature; +162 K with its sign), or 120 K (23%; +40 K) if their carbon can become graphite, against 85 K for guessing their median. Many of the published ones are only upper bounds, and one is disputed. On the old cases, which are no test of the changes, it grew the metal in 19 of the 24 that did (RPBE in 4, and rev-vdW-DF2 in 2 if every adsorbate crowds every other), and wrongly in 3 of the 11 that didn't. It was off by 78 K (16%; +58 K) in 18 lowest reported temperatures of growth, against 47 K for guessing, and by 267 K (50%; +255 K) in 8 of decomposition, or 126 K (24%; +37 K) with graphite, against 86 K. Temperatures outside 50 to 650 °C count as those ends, and without graphite 9 of the 15 precursors didn't decompose below 650 °C. Most of the processes that grew the metal burn the ligands of Ru, Rh or Ir, and none confirms the model's growth from a chloride, or of a silicide or an aluminide.", "The model also missed our pass mark on published processes for Co, Cu, Ni, Pt, W and four nitrides, with no silicide or aluminide among them. They were listed beforehand, but the model was then changed after runs on closely related cycles, and a few weren't calculated. In rev-vdW-DF2 it grew the metal in 13 of 15 that did (7 if every adsorbate crowds every other, and 4 in RPBE), though two of those were only a Cu precursor's own decomposition. The count stayed at 13 until more of nitrogen's steps were added, which made it 14, but that came after these results had been seen, so the gain is no test. It grew the metal in just 2 of 12 more that had been set aside as poorer tests. It grew a conducting nitride in 2 of 10 that did, and only from 450 °C. Of 28 that gave an oxide, another nitride or nothing, it wrongly grew the conductor in 11 (4 with that crowding), and nothing in 14. With O₂ or O₃ as the only co-reactant, all 12 processes of Co, Cu, Ni and W really gave oxides, but it gave the metal in 7. It was off by a mean 122 K (23% of the absolute temperature; +89 K with its sign) in 11 lowest reported temperatures of growth, most of all on the nitrides, against 79 K for guessing their median. In 11 temperatures of decomposition, many only bounds and none on Cu or Ni, it was off by 264 K (51%; +264 K), or 135 K (26%; +84 K) with graphite, against 66 K. Those figures count as 650 °C the 2 that didn't grow below that, and the 7 that didn't decompose (1 with graphite).", "Against the tabulated enthalpies of 26 whole reactions of 12 precursors (halides, carbonyls and RuO₄), for each molecule of precursor, the mean absolute error was 1.57 eV (47% of the mean size) in rev-vdW-DF2, 1.59 (47%) in r²SCAN+rVV10, 1.94 (57%) in optB88-vdW and 1.76 (52%) in RPBE. Every one was too far uphill in every method, so the methods' spread doesn't show this error. VASP repeated three of them in all but RPBE, and was a further 0.05 to 0.36 eV uphill (2% to 13% of the error). In rev-vdW-DF2, 93 differences between them of over 0.3 eV (5.1 on average) were 15% off, and 95% had the right sign. So rev-vdW-DF2 missed our pass mark (0.5 eV and 15%). For 3 that burn two precursors' ligands, the mean absolute error was 5.53 eV (8.9% of the mean size) in rev-vdW-DF2, 4.46 (7.1%) in r²SCAN+rVV10, 5.67 (9.1%) in optB88-vdW and 4.88 (7.8%) in RPBE. So rev-vdW-DF2 missed our pass mark (the same).", "Against 15 barriers of small molecules on Ru, Rh, Ir and NiAl, derived from measurements (three are those of functionals that match molecular beams, one of them RPBE), the mean absolute error was 0.41 eV (46% of the mean size) in rev-vdW-DF2, 0.50 (55%) in r²SCAN+rVV10, 0.35 (39%) in optB88-vdW and 0.16 (18%) in RPBE. On average rev-vdW-DF2 put the 7 from the gas 0.56 eV (77%) too low, the 5 splittings on the surface 0.29 eV (31%) too low and the 3 recombinations 0.28 eV (22%) too high. In rev-vdW-DF2, 29 differences between them of over 0.2 eV (0.87 on average) were 58% off, and 86% had the right sign. So rev-vdW-DF2 missed our pass mark (0.2 eV and 25%, with differences under 50% off and 85% right in sign). RPBE met it. Trends between faces are barely tested. No measured case had a halogen, a precursor or a large ligand, or was on Mo or a silicide.", "Against 9 binding energies of H, O and small molecules on Ru, Rh and Ir, derived from measurements, the mean absolute error was 0.33 eV (29% of the mean size) in rev-vdW-DF2, 0.49 (43%) in r²SCAN+rVV10, 0.33 (29%) in optB88-vdW and 0.29 (25%) in RPBE. In rev-vdW-DF2, all of them were too strong. RPBE's error is mostly that of NH₃ and two alkanes, which it binds too weakly or not at all. In rev-vdW-DF2, 7 differences between them of over 0.2 eV (0.61 on average) were 25% off, and 100% had the right sign. So rev-vdW-DF2 missed our pass mark (0.2 eV and 25%, with differences under 50% off and 85% right in sign). Trends between faces are barely tested. No measured case had a halogen, a precursor or a large ligand, or was on Mo or a compound."], "this_network": {"fragments": 86, "steps": {"with a saddle": 151, "with no saddle on their lowest proposed path": 4, "with an estimated top": 9}, "layers": 17}, "how_steps_are_given": "Each functional's list is the reaction energy and the barrier (electronic, in eV), and log10 of the rate constant per second at 200, 300 and 400 °C. All are for the bare face, and count from reactants that lie apart, so crowding changes them. A rate is the constant times each reactant's coverage, and a landing's is for one site at its dose's pressure. The bonds and the prefactor are rev-vdW-DF2's, and the prefactor goes with the electronic barrier at 300 °C. The lists of fastest steps rank only scissions, chosen transfers and desorption, and not additions or most other reverse steps, which may be faster.", "cycle": {"simulation": "rev-vdW-DF2's at 325 °C", "outcome": "self-limited growth", "its last cycle's balance for each Co atom, to two figures, without traces but with side reactions, which an endless supply of gas can make huge": "Co(acac)3(g) + 11 O2(g) → Co(s) + 14 CO2(g) + 1.4 CO(g) + 10 H2(g) + 0.055 H2O(g)", "route": "One closed route along that cycle's net flows, for one unit of Co. Others run beside it, so its net reaction needn't be the balance. On balance this route takes up no NH3.", "net": {"reaction": "Co(acac)3(g) + 12 O2(g) → Co(s) + 15 CO2(g) + 21/2 H2(g)", "electronic energy, and free energy at 200, 300 and 400 °C with each gas at 1 bar, in eV": {"rev-vdW-DF2": [-44.42, -53.49, -55.0, -56.54], "r²SCAN+rVV10": [-42.43, -51.5, -53.01, -54.55], "optB88-vdW": [-44.47, -53.54, -55.05, -56.59], "RPBE": [-45.52, -54.58, -56.1, -57.64]}, "agreement": "The functionals agree on the sign at 300 °C, where they differ by up to 3.09 eV, or 6% of its mean size.", "by_other_methods": {"about": "Enthalpy at 298 K, partly from measurement. The gases and the solid's free atoms are in each method, in Gaussians, with rev-vdW-DF2's vibrations. The atoms condense by their elements' measured enthalpies of sublimation (CRC Handbook, 2000), and a compound forms from its elements in rev-vdW-DF2. It has no spin–orbit coupling, whose lowering of a heavy atom would put deposition further downhill. No rate or simulation uses it. Against the tabulated enthalpies of 12 reductions of gaseous halides and oxides by H₂, the mean absolute error was 0.46 eV (20% of the mean size) in ωB97M-V, 0.55 (23%) in ωB97M(2) and 0.35 (15%) in CCSD(T). So ωB97M-V missed our pass mark (0.5 eV and 15%). On the 26 reactions by which the slabs' methods were checked, the mean absolute error was 0.72 eV (21% of the mean size) in ωB97M-V, 0.85 (25%) in ωB97M(2) and 0.32 (9.4%) in CCSD(T). On the 3 that burn ligands, the mean absolute error was 1.68 eV (2.7% of the mean size) in ωB97M-V, 1.68 (2.7%) in ωB97M(2) and 0.32 (2.1%) in CCSD(T) (on the 1 that gave a value). No scored case had Rh or Ir. The double hybrid ωB97M(2) can break down on Ni and Co complexes: it gives 4.0 eV for Ni(CO)4 → Ni + 4 CO, over twice CCSD(T)'s 1.9. No scored case had Co.", "enthalpy_at_25_°C_eV": {"ωB97M-V": -47.71, "ωB97M(2)": -47.55}}}, "doses": [{"dose": "Co(acac)3", "sum": "Co(acac)3(g) + 6 O* → Co(s) + 6 CO2(g) + 21/2 H2(g) + 9 C*", "steps": [{"step": "Co(acac)3(g) → Co(acac)3*", "rev-vdW-DF2": [-2.61, 0.0, 3.6, 3.6, 3.6], "r²SCAN+rVV10": [-3.41, 0.0, 3.6, 3.6, 3.6], "optB88-vdW": [-2.55, 0.0, 3.6, 3.6, 3.6], "RPBE": [1.96, 1.96, -24.6, -21.2, -18.7]}, {"step": "Co(acac)3* → Co(acac)2* + acac*", "note": "Its lowest proposed path only rose, with no saddle, so the barrier is a lower bound for that path.", "rev-vdW-DF2": [-0.54, 0.28, 9.9, 10.4, 10.7], "r²SCAN+rVV10": [-0.17, 0.4, 8.6, 9.3, 9.8], "optB88-vdW": [-0.4, 0.27, 10.0, 10.5, 10.8], "RPBE": [-0.06, 0.15, 11.2, 11.5, 11.7], "log10_prefactor": 12.8}, {"step": "Co(acac)2* → Co(CH3C(O)CHC(CH2)O)(acac)* + H*", "rev-vdW-DF2": [-0.37, 0.32, 10.5, 10.9, 11.2], "r²SCAN+rVV10": [-0.37, 0.38, 9.9, 10.4, 10.7], "optB88-vdW": [-0.29, 0.43, 9.4, 10.0, 10.4], "RPBE": [-0.11, 0.6, 7.6, 8.5, 9.1], "bonds_at_the_saddle": "C–H 1.46 Å", "log10_prefactor": 13.7}, {"step": "Co(CH3C(O)CHC(CH2)O)(acac)* → Co(acac)* + CH3C(O)CHC(CH2)O*", "note": "Its lowest proposed path only rose, with no saddle, so the barrier is a lower bound for that path.", "rev-vdW-DF2": [0.42, 0.75, 6.0, 7.2, 8.1], "r²SCAN+rVV10": [0.27, 0.29, 10.9, 11.3, 11.6], "optB88-vdW": [0.57, 0.84, 5.0, 6.5, 7.5], "RPBE": [0.26, 0.73, 6.1, 7.4, 8.2], "log10_prefactor": 13.8}, {"step": "Co(acac)* → Co(CH3C(O)CHC(CH2)O)* + H*", "rev-vdW-DF2": [-0.4, 0.44, 9.1, 9.8, 10.3], "r²SCAN+rVV10": [-0.47, 0.38, 9.8, 10.4, 10.8], "optB88-vdW": [-0.26, 0.45, 9.0, 9.7, 10.2], "RPBE": [-0.11, 0.32, 10.4, 10.9, 11.2], "bonds_at_the_saddle": "C–H 1.44 Å", "log10_prefactor": 13.7}, {"step": "Co(CH3C(O)CHC(CH2)O)* → Co* + CH3C(O)CHC(CH2)O*", "rev-vdW-DF2": [0.38, 0.68, 4.9, 6.2, 7.1], "r²SCAN+rVV10": [0.38, 0.38, 8.3, 9.0, 9.5], "optB88-vdW": [0.34, 0.62, 5.5, 6.7, 7.5], "RPBE": [0.35, 0.68, 4.8, 6.1, 7.0], "bonds_at_the_saddle": "Co–O 2.65 Å", "log10_prefactor": 12.1}, {"step": "acac* → CH3C(O)CHC(CH2)O* + H*", "rev-vdW-DF2": [-0.12, 0.85, 5.8, 7.1, 8.1], "r²SCAN+rVV10": [-0.06, 0.93, 4.9, 6.4, 7.5], "optB88-vdW": [0.0, 0.94, 4.8, 6.3, 7.4], "RPBE": [0.15, 1.02, 3.9, 5.6, 6.8], "bonds_at_the_saddle": "C–H 1.54 Å", "log10_prefactor": 14.6}, {"step": "CH3C(O)CHC(CH2)O* → CH2C(O)CHC(CH2)O* + H*", "times": "3", "rev-vdW-DF2": [-0.13, 0.78, 6.0, 7.2, 8.1], "r²SCAN+rVV10": [-0.29, 0.96, 4.1, 5.7, 6.8], "optB88-vdW": [-0.01, 0.84, 5.4, 6.7, 7.7], "RPBE": [0.14, 0.9, 4.7, 6.2, 7.2], "bonds_at_the_saddle": "C–H 1.51 Å", "log10_prefactor": 14.1}, {"step": "CH2C(O)CHC(CH2)O* → CH2C(O)CHC(CH)O* + H*", "times": "3", "rev-vdW-DF2": [0.21, 0.79, 6.2, 7.5, 8.4], "r²SCAN+rVV10": [0.13, 0.98, 4.2, 5.8, 7.0], "optB88-vdW": [0.27, 0.86, 5.5, 6.9, 7.8], "RPBE": [0.32, 0.91, 4.9, 6.4, 7.5], "bonds_at_the_saddle": "C–H 1.76 Å", "log10_prefactor": 14.5}, {"step": "CH2C(O)CHC(CH)O* → CH2C(O)CHC(C)O* + H*", "times": "3", "rev-vdW-DF2": [0.07, 0.61, 7.7, 8.7, 9.4], "r²SCAN+rVV10": [0.25, 0.79, 5.8, 7.1, 8.0], "optB88-vdW": [0.12, 0.66, 7.1, 8.2, 9.0], "RPBE": [0.15, 0.7, 6.7, 7.8, 8.7], "bonds_at_the_saddle": "C–H 1.65 Å", "log10_prefactor": 14.0}, {"step": "CH2C(O)CHC(C)O* → CC(O)CHCO* + CH2*", "times": "3", "rev-vdW-DF2": [0.73, 0.98, 3.9, 5.6, 6.8], "r²SCAN+rVV10": [1.36, 1.36, -0.2, 2.2, 3.9], "optB88-vdW": [0.77, 1.02, 3.5, 5.2, 6.5], "RPBE": [0.57, 1.0, 3.7, 5.4, 6.6], "bonds_at_the_saddle": "C–C 2.04 Å", "log10_prefactor": 14.2}, {"step": "CC(O)CHCO* → OCCHCO* + C*", "times": "3", "rev-vdW-DF2": [-0.1, 0.62, 6.8, 7.9, 8.6], "r²SCAN+rVV10": [0.21, 0.81, 4.8, 6.2, 7.2], "optB88-vdW": [-0.12, 0.62, 6.8, 7.9, 8.6], "RPBE": [0.04, 0.74, 5.5, 6.8, 7.7], "bonds_at_the_saddle": "C–C 1.92 Å", "log10_prefactor": 13.3}, {"step": "OCCHCO* → CHCO* + CO*", "times": "3", "rev-vdW-DF2": [-0.78, 0.45, 9.2, 10.0, 10.6], "r²SCAN+rVV10": [-0.72, 0.51, 8.6, 9.5, 10.1], "optB88-vdW": [-0.73, 0.47, 8.9, 9.8, 10.4], "RPBE": [-0.91, 0.27, 11.1, 11.5, 11.9], "bonds_at_the_saddle": "C–C 1.73 Å", "log10_prefactor": 13.9}, {"step": "CHCO* → CO* + CH*", "times": "3", "rev-vdW-DF2": [-0.47, 0.44, 8.9, 9.7, 10.2], "r²SCAN+rVV10": [-0.01, 0.66, 6.5, 7.7, 8.5], "optB88-vdW": [-0.53, 0.42, 9.1, 9.8, 10.3], "RPBE": [-0.51, 0.37, 9.6, 10.3, 10.7], "bonds_at_the_saddle": "C–C 1.76 Å", "log10_prefactor": 13.5}, {"step": "CO* + O* → CO2*", "times": "6", "rev-vdW-DF2": [1.2, 1.43, -2.2, 0.5, 2.4], "r²SCAN+rVV10": [1.07, 1.16, 0.7, 2.8, 4.4], "optB88-vdW": [1.15, 1.41, -2.0, 0.6, 2.5], "RPBE": [0.49, 1.3, -0.8, 1.6, 3.3], "bonds_at_the_saddle": "O–C 1.59 Å", "log10_prefactor": 13.0}, {"step": "CO2* → CO2(g)", "times": "6", "rev-vdW-DF2": [0.16, 0.16, 12.5, 12.6, 12.7], "r²SCAN+rVV10": [0.23, 0.23, 11.7, 12.0, 12.1], "optB88-vdW": [0.21, 0.21, 11.9, 12.1, 12.3], "RPBE": [-0.07, 0.0, 13.0, 13.1, 13.1], "log10_prefactor": 14.0}, {"step": "CH2* → CH* + H*", "times": "3", "rev-vdW-DF2": [-0.38, 0.19, 11.6, 11.9, 12.1], "r²SCAN+rVV10": [-0.24, 0.37, 9.7, 10.3, 10.7], "optB88-vdW": [-0.37, 0.22, 11.3, 11.6, 11.8], "RPBE": [-0.31, 0.25, 11.0, 11.4, 11.6], "bonds_at_the_saddle": "C–H 1.58 Å", "log10_prefactor": 13.5}, {"step": "CH* → C* + H*", "times": "6", "rev-vdW-DF2": [0.28, 1.03, 3.3, 5.1, 6.3], "r²SCAN+rVV10": [0.4, 1.22, 1.3, 3.4, 4.9], "optB88-vdW": [0.33, 1.09, 2.7, 4.5, 5.9], "RPBE": [0.44, 1.2, 1.6, 3.6, 5.1], "bonds_at_the_saddle": "C–H 1.66 Å", "log10_prefactor": 14.2}, {"step": "2 H* → H2*, with no saddle by assumption", "times": "21/2", "note": "Many starts of H2* fell apart as they relaxed on the learned potential PET-MAD, so the simulation lets it split and rejoin with no saddle, beside any path that has one. DFT didn't test that.", "reaction_energy_eV": {"rev-vdW-DF2": 0.81, "r²SCAN+rVV10": 0.94, "optB88-vdW": 0.78, "RPBE": 0.78}}, {"step": "H2* → H2(g)", "times": "21/2", "rev-vdW-DF2": [0.29, 0.29, 11.6, 12.0, 12.3], "r²SCAN+rVV10": [0.34, 0.34, 11.0, 11.6, 11.9], "optB88-vdW": [0.22, 0.22, 12.4, 12.7, 12.9], "RPBE": [0.02, 0.02, 13.0, 13.1, 13.1], "log10_prefactor": 14.6}, {"step": "Co* → Co(s)", "reaction_energy_eV": {"rev-vdW-DF2": -1.03, "r²SCAN+rVV10": -0.95, "optB88-vdW": -0.98, "RPBE": -0.94}}]}, {"dose": "O2", "sum": "12 O2(g) + 9 C* → 9 CO2(g) + 6 O*", "steps": [{"step": "O2(g) → O2*", "times": "12", "rev-vdW-DF2": [-0.83, 0.0, 5.2, 5.1, 5.1], "r²SCAN+rVV10": [-0.85, 0.0, 5.2, 5.1, 5.1], "optB88-vdW": [-0.87, 0.0, 5.2, 5.1, 5.1], "RPBE": [-0.15, 0.0, 3.5, 3.3, 3.3]}, {"step": "O2* → 2 O*, with no saddle by assumption", "times": "12", "note": "Many starts of O2* fell apart as they relaxed on the learned potential PET-MAD, so the simulation lets it split and rejoin with no saddle, beside any path that has one. DFT didn't test that.", "reaction_energy_eV": {"rev-vdW-DF2": -4.69, "r²SCAN+rVV10": -4.82, "optB88-vdW": -4.71, "RPBE": -4.36}}, {"step": "C* + O* → CO*", "times": "9", "rev-vdW-DF2": [-0.54, 1.74, -5.0, -1.8, 0.5], "r²SCAN+rVV10": [-0.79, 1.6, -3.5, -0.6, 1.5], "optB88-vdW": [-0.55, 1.76, -5.2, -1.9, 0.4], "RPBE": [-0.97, 1.66, -4.1, -1.0, 1.1], "bonds_at_the_saddle": "C–O 1.80 Å", "log10_prefactor": 13.5}, {"step": "CO* + O* → CO2*", "times": "9", "values": "as above"}, {"step": "CO2* → CO2(g)", "times": "9", "values": "as above"}]}]}, "competing_reactions": {"fastest_steps_of_each_reactant_and_ligand": {"Co(acac)3*": [{"step": "Co(acac)3* → Co(CH3C(O)CHC(CH2)O)(acac)2* + H*, with no saddle by assumption", "note": "Many starts of Co(acac)3* fell apart as they relaxed on the learned potential PET-MAD, so the simulation lets it split and rejoin with no saddle, beside any path that has one. DFT didn't test that.", "reaction_energy_eV": {"rev-vdW-DF2": -0.24, "r²SCAN+rVV10": -0.44, "optB88-vdW": -0.18, "RPBE": -0.1}}, {"step": "Co(acac)3* → Co(acac)2* + acac*", "values": "as above"}, {"step": "Co(acac)3* → Co(CH3C(O)CHC(CH2)O)(acac)2* + H*", "rev-vdW-DF2": [-0.24, 0.61, 7.1, 8.0, 8.7], "r²SCAN+rVV10": [-0.44, 0.97, 3.2, 4.8, 6.0], "optB88-vdW": [-0.18, 0.68, 6.4, 7.5, 8.2], "RPBE": [-0.1, 0.85, 4.5, 5.9, 6.9], "bonds_at_the_saddle": "C–H 1.46 Å", "log10_prefactor": 13.4}, {"step": "Co(acac)3* → Co(acac)3(g)", "rev-vdW-DF2": [2.61, 2.61, -7.3, -2.3, 1.2], "r²SCAN+rVV10": [3.41, 3.41, -15.9, -9.4, -4.8], "optB88-vdW": [2.55, 2.55, -6.7, -1.8, 1.6], "RPBE": [-1.96, 0.0, 13.0, 13.1, 13.1], "log10_prefactor": 20.6}], "O2*": [{"step": "O2* → 2 O*", "note": "Its lowest proposed path had no saddle. Any further barrier is the height of a pose on that path over the lowest one.", "rev-vdW-DF2": [-4.69, 0.0, 13.0, 13.1, 13.1], "r²SCAN+rVV10": [-4.82, 0.0, 13.0, 13.1, 13.1], "optB88-vdW": [-4.71, 0.0, 13.0, 13.1, 13.1], "RPBE": [-4.36, 0.0, 13.0, 13.1, 13.1], "log10_prefactor": 13.1}, {"step": "O2* → O2(g)", "rev-vdW-DF2": [0.83, 0.83, 7.4, 8.8, 9.8], "r²SCAN+rVV10": [0.85, 0.85, 7.2, 8.7, 9.7], "optB88-vdW": [0.87, 0.87, 7.0, 8.5, 9.5], "RPBE": [0.15, 0.15, 13.0, 13.1, 13.1], "log10_prefactor": 16.1}], "NH3*": [{"step": "NH3* → NH3(g)", "rev-vdW-DF2": [0.91, 0.91, 6.7, 8.2, 9.2], "r²SCAN+rVV10": [0.98, 0.98, 6.0, 7.6, 8.7], "optB88-vdW": [0.9, 0.9, 6.8, 8.2, 9.2], "RPBE": [0.41, 0.41, 12.1, 12.6, 12.9], "log10_prefactor": 16.2}, {"step": "NH3* + O* → NH2* + OH*", "rev-vdW-DF2": [0.24, 0.91, 4.0, 5.5, 6.6], "r²SCAN+rVV10": [-0.07, 0.7, 6.2, 7.4, 8.2], "optB88-vdW": [0.25, 0.9, 4.1, 5.6, 6.7], "RPBE": [0.37, 0.96, 3.4, 5.1, 6.2], "bonds_at_the_saddle": "N–H 2.04 Å, H–O 1.00 Å", "log10_prefactor": 13.5}, {"step": "acac* + NH3* → Hacac* + NH2*", "rev-vdW-DF2": [0.62, 1.02, 3.1, 4.7, 5.9], "r²SCAN+rVV10": [0.78, 1.3, 0.2, 2.3, 3.8], "optB88-vdW": [0.64, 1.07, 2.6, 4.3, 5.5], "RPBE": [0.73, 1.25, 0.6, 2.7, 4.1], "bonds_at_the_saddle": "N–H 1.43 Å, O–H 1.13 Å", "log10_prefactor": 13.7}, {"step": "NH3* → NH2* + H*", "rev-vdW-DF2": [-0.07, 1.14, 2.2, 4.0, 5.3], "r²SCAN+rVV10": [-0.19, 1.14, 2.2, 4.0, 5.3], "optB88-vdW": [-0.04, 1.2, 1.5, 3.5, 4.8], "RPBE": [0.12, 1.34, 0.1, 2.3, 3.8], "bonds_at_the_saddle": "N–H 1.46 Å", "log10_prefactor": 14.0}], "acac*": [{"step": "acac* → CH3C(O)CHC(CH2)O* + H*", "values": "as above"}, {"step": "acac* + O* → CH3C(O)CHC(CH2)O* + OH*", "rev-vdW-DF2": [0.19, 1.08, 3.0, 4.8, 6.1], "r²SCAN+rVV10": [0.07, 1.05, 3.3, 5.0, 6.2], "optB88-vdW": [0.29, 1.1, 2.8, 4.6, 5.9], "RPBE": [0.4, 1.11, 2.6, 4.5, 5.8], "bonds_at_the_saddle": "C–H 1.50 Å, H–O 1.15 Å", "log10_prefactor": 14.3}, {"step": "acac* + NH3* → Hacac* + NH2*", "values": "as above"}]}, "the_precursor_alone": {"about": "One dose and purge of the precursor on the clean face at 400 °C, in rev-vdW-DF2's simulation.", "gases_given_off_less_taken_up_per_nm2": {"H2(g)": 14, "CO(g)": 7.7, "Co(acac)3(g)": -1.3, "CO2(g)": 0.089}, "left_on_each_nm2": {"C*": 12, "C2*": 0.11}, "one_of_its_routes": "Co(acac)3(g) → Co(s) + 6 CO(g) + 21/2 H2(g) + 9 C*", "steps": [{"step": "Co(acac)3(g) → Co(acac)3*", "values": "as above"}, {"step": "Co(acac)3* → Co(acac)2* + acac*", "values": "as above"}, {"step": "Co(acac)2* → Co(CH3C(O)CHC(CH2)O)(acac)* + H*", "values": "as above"}, {"step": "Co(CH3C(O)CHC(CH2)O)(acac)* → Co(acac)* + CH3C(O)CHC(CH2)O*", "values": "as above"}, {"step": "Co(acac)* → Co(CH3C(O)CHC(CH2)O)* + H*", "values": "as above"}, {"step": "Co(CH3C(O)CHC(CH2)O)* → Co* + CH3C(O)CHC(CH2)O*", "values": "as above"}, {"step": "acac* → CH3C(O)CHC(CH2)O* + H*", "values": "as above"}, {"step": "CH3C(O)CHC(CH2)O* → CH2C(O)CHC(CH2)O* + H*", "times": "3", "values": "as above"}, {"step": "CH2C(O)CHC(CH2)O* → CH2C(O)CHC(CH)O* + H*", "times": "3", "values": "as above"}, {"step": "CH2C(O)CHC(CH)O* → CH2C(O)CHC(C)O* + H*", "times": "3", "values": "as above"}, {"step": "CH2C(O)CHC(C)O* → CC(O)CHCO* + CH2*", "times": "3", "values": "as above"}, {"step": "CC(O)CHCO* → OCCHCO* + C*", "times": "3", "values": "as above"}, {"step": "OCCHCO* → CHCO* + CO*", "times": "3", "values": "as above"}, {"step": "CHCO* → CO* + CH*", "times": "3", "values": "as above"}, {"step": "CO* → CO(g)", "times": "6", "rev-vdW-DF2": [1.79, 1.79, -2.8, 0.4, 2.6], "r²SCAN+rVV10": [1.69, 1.69, -1.8, 1.2, 3.3], "optB88-vdW": [1.71, 1.71, -2.0, 1.0, 3.2], "RPBE": [1.22, 1.22, 3.2, 5.3, 6.8], "log10_prefactor": 16.1}, {"step": "CH2* → CH* + H*", "times": "3", "values": "as above"}, {"step": "CH* → C* + H*", "times": "6", "values": "as above"}, {"step": "2 H* → H2*, with no saddle by assumption", "times": "21/2", "values": "as above"}, {"step": "H2* → H2(g)", "times": "21/2", "values": "as above"}, {"step": "Co* → Co(s)", "values": "as above"}]}, "by_thermodynamics": {"about": "Each reactant's most favourable overall reaction by itself or with the film, whatever its rate, among the calculated solids and this network's gases, by rev-vdW-DF2's free energy at 300 °C.", "Co(acac)3": {"reaction": "Co(acac)3(g) → Co(s) + 27/4 C(s) + 3 CO2(g) + 21/4 CH4(g)", "electronic energy, and free energy at 200, 300 and 400 °C with each gas at 1 bar, in eV": {"rev-vdW-DF2": [-3.37, -8.51, -9.47, -10.42], "r²SCAN+rVV10": [-2.88, -8.03, -8.99, -9.93], "optB88-vdW": [-3.19, -8.34, -9.3, -10.24], "RPBE": [-4.44, -9.58, -10.55, -11.49]}, "agreement": "The functionals agree on the sign at 300 °C, where they differ by up to 1.56 eV, or 16% of its mean size."}, "O2": {"reaction": "3/2 Co(s) + O2(g) → 1/2 Co3O4(s)", "electronic energy, and free energy at 200, 300 and 400 °C with each gas at 1 bar, in eV": {"rev-vdW-DF2": [-4.09, -3.09, -2.89, -2.7], "r²SCAN+rVV10": [-5.02, -4.02, -3.82, -3.63], "optB88-vdW": [-4.46, -3.46, -3.26, -3.07], "RPBE": [-3.03, -2.03, -1.83, -1.63]}, "agreement": "The functionals agree on the sign at 300 °C, where they differ by up to 1.99 eV, or 67% of its mean size."}, "NH3": {"reaction": "NH3(g) → 3/2 H2(g) + 1/2 N2(g)", "electronic energy, and free energy at 200, 300 and 400 °C with each gas at 1 bar, in eV": {"rev-vdW-DF2": [0.84, -0.01, -0.12, -0.24], "r²SCAN+rVV10": [0.99, 0.14, 0.03, -0.09], "optB88-vdW": [0.77, -0.08, -0.19, -0.31], "RPBE": [0.8, -0.05, -0.16, -0.28]}, "agreement": "The functionals disagree on the sign at 300 °C, where they differ by up to 0.22 eV, or 176% of its mean size."}}, "decomposition_in_the_gas": {"method": "Single points in Gaussian bases in our DFT code, on PBE0-D3(BJ) structures, for the single steps that a search with the learned potential OrbMol-v2 found likeliest. Saddles have transition-state theory's rates, and bonds that break without one a ceiling, from rejoining at every collision. The rates are for 10 Pa of the vapour in 100 Pa of N2, and are forward ones alone, so less is lost where the products rejoin. Surfaces, chains and routes of several steps aren't counted, and can be far faster. Against 5 measured rates of silanes' and aluminium alkyls' eliminations at high pressure, the rates were off by a mean factor of 18.1 in ωB97M-V, 19.8 in PBE0-D3(BJ) and 86.0 in r²SCAN-D4. As free-energy barriers, in ωB97M-V, 8 differences between them of over 0.2 eV (0.68 on average) were 29% off, and 100% had the right sign. So ωB97M-V missed our pass mark (tenfold, with differences under 50% off and 85% right in sign). No transition metal's rate was checked, nor the slowing at low pressure. These rates aren't in the simulation.", "Co(acac)3": {"fastest_at_400_°C": "Co(acac)3 → Co(acac)2 + acac", "doubts": ["Some of these results are doubtful; see the notes after them."], "log10 of a ceiling on the calculated channels' forward rate per second at 200, 300 and 400 °C": {"ωB97M-V": [3.7, 6.5, 6.8], "PBE0-D3(BJ)": [6.1, 6.8, 6.8], "r²SCAN-D4": [-4.1, 0.7, 4.1], "ωB97M(2)": [-4.9, 0.1, 3.5]}, "notes_on_the_results": {"doubts": ["The fastest channel, Co(acac)3 → Co(acac)2 + acac, needs a change of spin, so its real rate may be lower by many powers of ten."]}}, "O2": {"fastest_at_400_°C": "O2 → 2 O", "log10 of a ceiling on the calculated channels' forward rate per second at 200, 300 and 400 °C": {"ωB97M-V": [-48.3, -38.7, -32.0], "PBE0-D3(BJ)": [-49.1, -39.4, -32.5], "r²SCAN-D4": [-51.4, -41.2, -34.1], "ωB97M(2)": [-47.9, -38.4, -31.7], "CCSD(T)": [-45.8, -36.6, -30.2]}}, "NH3": {"fastest_at_400_°C": "NH3 → NH2 + H", "log10 of a ceiling on the calculated channels' forward rate per second at 200, 300 and 400 °C": {"ωB97M-V": [-38.2, -29.6, -23.6], "PBE0-D3(BJ)": [-36.8, -28.6, -22.7], "r²SCAN-D4": [-36.3, -28.1, -22.3], "ωB97M(2)": [-38.4, -29.8, -23.8], "CCSD(T)": [-37.9, -29.4, -23.5]}}}}, "simulated_growth": {"about": "Simulated every 25 °C. Growth is the metal's atoms a nm² in the last cycle, and counts from 0.15. It's unlimited, as in chemical vapour deposition, if it's over 30 or if a dose of the precursor by itself still deposits over a quarter as much after 200 to 1,900 s of it, on the shared steps, which lack any traps or routes that this cycle's add. That deposit may then still be changing, by tenfold or more. What one reactant deposits otherwise is named at about that share, and etching is a net loss of the metal. Such rates assume an endless supply of gas. Self-limited growth needn't be saturated, since the cycle may clear the residues that stop a reactant by itself. A window is where growth is self-limited, the metal's share of the deposit is within 9 at.% of the film's, the precursor doesn't go on depositing with its residues, and no foreign solid is named. One is named only if it's favoured at the end of every dose (in unlimited growth, of the precursor's), among the elements and the incomplete set of compounds, nearly all binary, that were calculated. The face also has to hold over one atom a nm² of each of its foreign elements, even if only in whole ligands, so a solid may be favoured within a window too. Of several, the one that gains most for each of its atoms is named, though another may be more stable. All four functionals put every checked deposition from a halide, a carbonyl or RuO4 too far uphill, by about half of its enthalpy's mean size, so a lack of growth, or etching, may be false even where they agree.", "doubt": "With no Hubbard U, rev-vdW-DF2 forms CoO from its elements with a static energy of -1.58 eV, 32% less in size than r²SCAN+rVV10's -2.33, so it may miss an oxide. As the precursor lands, a ligand already lets go of much of its hold on the metal, so its binding includes that, and its first barriers aren't those of the whole molecule. Whether a search finds such a form is partly chance, and can make similar precursors' binding differ by over 2 eV. The precursor's carbon has no sink in the model's main runs, so any that stays shuts the face, and limits the growth by assumption. A lack of deposition by the precursor alone, or a window's upper end, is therefore no sign that it's stable. In the other limit, if its carbon can also become graphite with no barrier, which may be too easy, the precursor alone first goes on depositing at 175 °C in rev-vdW-DF2. Only bare C atoms and chains become graphite, so any other fragments can jam the face, and delay that by over 100 K. CoO leaves as fast as its vapour pressure in the model allows at 650 °C in RPBE. That rate is an upper bound, and the pressure can be several powers of ten off, so any etching, onset or end of growth there is unsure. Near or below the simulated amounts of C*, DFT's layers rebuild the face or react, so their saturation is unsure, and a real face may go on reacting. Whether rev-vdW-DF2 has a window rests on which adsorbates are assumed to crowd each other.", "rev-vdW-DF2": {"outcomes": {"50 to 200 °C": "no growth of Co, with solid Co3O4 favoured", "225 to 650 °C": "self-limited growth"}, "°C": [100, 150, 200, 250, 300, 350, 400], "Co in a cycle": [0, 0, 0, 1.6, 1.6, 1.5, 1.5], "Co from the precursor alone, with no sink for its carbon": [0, 0.0053, 0, 0, 0, 0, 0], "Co from the precursor alone, if its residues can form solids, and its carbon graphite, with no barrier": [0, 0.031, 1.4, 28, 280, 1900, 8900], "C left in broken ligands by its first dose": [12, 11, 11, 14, 13, 12, 12], "at_200_°C_where_the_cycles_give_no_growth": {"left_on_each_nm2": {"O*": 16, "CoO(acac)*": 2.6}}}, "r²SCAN+rVV10": {"outcomes": {"50 to 275 °C": "no growth of Co, with solid Co3O4 favoured", "300 to 350 °C": "self-limited growth, with solid Co3O4 favoured", "375 to 650 °C": "self-limited growth"}, "°C": [100, 150, 200, 250, 300, 350, 400], "Co in a cycle": [0, 0, 0, 0, 1.1, 1.1, 1.3], "Co from the precursor alone, with no sink for its carbon": [0.014, 0.0075, 0, 0, 0, 0, 0], "Co from the precursor alone, if its residues can form solids, and its carbon graphite, with no barrier": [0.014, 0.025, 0.29, 2.1, 17, 21, 8.3], "C left in broken ligands by its first dose": [5.4, 10, 12, 12, 11, 10, 9.0], "at_275_°C_where_the_cycles_give_no_growth": {"left_on_each_nm2": {"O*": 19, "CoO(acac)*": 2.2, "Co(CH3C(O)CHC(CH2)O)(acac)2*": 0.16}, "most_limiting_step": "The face is still slowly filling with O, of which the doses remove less than they bring."}}, "optB88-vdW": {"outcomes": {"50 to 225 °C": "no growth of Co, with solid Co3O4 favoured", "250 °C": "self-limited growth, with solid Co3O4 favoured", "275 to 650 °C": "self-limited growth"}, "°C": [100, 150, 200, 250, 300, 350, 400], "Co in a cycle": [0, 0, 0, 1.2, 1.4, 1.5, 1.6], "Co from the precursor alone, with no sink for its carbon": [0, 0, 0, 0, 0, 0, 0], "Co from the precursor alone, if its residues can form solids, and its carbon graphite, with no barrier": [0.0068, 0.15, 5.7, 88, 420, 65, 2.2], "C left in broken ligands by its first dose": [11, 11, 12, 12, 11, 10, 12], "at_225_°C_where_the_cycles_give_no_growth": {"left_on_each_nm2": {"O*": 15, "CoO(acac)*": 2.6}}}, "RPBE": {"outcomes": {"50 to 500 °C": "no growth of Co, with solid Co3O4 favoured", "525 to 650 °C": "no growth of Co"}, "°C": [100, 150, 200, 250, 300, 350, 400], "Co in a cycle": [0, 0, 0, 0, 0, 0, 0], "Co from the precursor alone, with no sink for its carbon": [0, 0, 0, 0, 0, 0, 0], "Co from the precursor alone, if its residues can form solids, and its carbon graphite, with no barrier": [0, 0, 0, 0, 0, 0, 0], "C left in broken ligands by its first dose": [0, 0, 0, 0, 0, 0, 0], "at_400_°C_where_the_cycles_give_no_growth": {"left_on_each_nm2": {"O*": 9.6}}}, "rev-vdW-DF2, if every adsorbate crowds every other": {"50 to 75 °C": "no growth of Co, with solid C favoured", "100 to 525 °C": "no growth of Co, with solid Co3O4 favoured", "550 °C": "no growth of Co", "575 to 650 °C": "self-limited growth"}}, "one_simulated_cycle": {"about": "Cycle 3 of rev-vdW-DF2's simulation at 325 °C, on each nm². Only the largest amounts are given.", "doses": [{"dose": "Co(acac)3", "gases_given_off_less_taken_up": {"H2(g)": 16, "CO2(g)": 8.2, "CO(g)": 2.3, "Co(acac)3(g)": -1.6, "H2O(g)": 0.086}, "left_after_its_purge": {"C*": 13, "O*": 4.7, "C2*": 0.066}}, {"dose": "O2", "gases_given_off_less_taken_up": {"O2(g)": -18, "CO2(g)": 13}, "left_after_its_purge": {"O*": 14}}, {"dose": "NH3", "gases_given_off_less_taken_up": {"O2(g)": 0.024}, "left_after_its_purge": {"O*": 14}}]}, "simulated_window_up_to_400_°C": {"rev-vdW-DF2": "225 to 400 °C", "r²SCAN+rVV10": "375 to 400 °C", "optB88-vdW": "275 to 400 °C", "RPBE": "none", "agreement": "The functionals disagree on whether there is one.", "rev-vdW-DF2, if every adsorbate crowds every other": "none", "what the precursor's own deposition leaves of each window if its carbon can also become graphite with no barrier": {"rev-vdW-DF2": "none", "r²SCAN+rVV10": "none", "optB88-vdW": "none"}, "caveat": "Within rev-vdW-DF2's window, a long dose of the precursor by itself favours solid C. It might go on decomposing on that solid, which the model can't show, so a real window may end far lower.", "solids_within_a_cycle": "At 325 °C rev-vdW-DF2 favours solid C after Co(acac)3, by 0.75 eV an atom; and Co3O4 after O2, by 0.71 eV an atom; and Co3O4 after NH3, by 0.49 eV an atom. The model keeps such atoms on top, for another dose to remove, so a real film may be less pure, or that solid.", "self-limited growth, without the window's other conditions": {"rev-vdW-DF2": "225 to 400 °C", "r²SCAN+rVV10": "300 to 400 °C", "optB88-vdW": "250 to 400 °C", "RPBE": "none"}}}